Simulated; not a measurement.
{"formula": "HfPd7", "space_group": "I4/mmm", "property": "optical response and colour of a metal", "method": {"name": "r²SCAN", "program": "dft", "known_error": "In our tests on 21 metals, its reflectance near 633 nm missed the measured one by 4 percentage points in the median, but by 19 to 28 in copper, TiN and AuAl₂, and in an earlier test by 38 in VN."}, "notes": ["The spectrum is that of independent particles, without local fields or spin–orbit coupling. The free electrons' damping isn't calculated, but taken as 0.1 eV. The transitions between bands are smeared by 0.1 eV, and their lifetimes, which would smooth peaks and dips, are left out.", "A reflectance is a flat surface's at normal incidence, and the colour is that of its mirror reflection in daylight. They and ε are means over polarisations. The film is free-standing and has that mean ε, and the sunlight is AM1.5G. The sphere is far smaller than the wavelength, and a value for a range is a mean over photon energy.", "The lowest plasmon is taken as the first energy at which ε₁ rises through zero with an ε₂ under 2, or under 5 if that zero is sharp. The strongest peak of energy loss can lie far higher. Over 8 eV ε₁ often grazes zero, so the plasmon can be many eV wide, and another zero could have counted. Its energy hasn't been tested against measurement."], "structure": {"cell": {"a": 3.95, "c": 15.791}, "sites": [["Hf", "2a", 0, 0, 0], ["Pd", "2b", 0, 0, 0.5], ["Pd", "4e", 0, 0, 0.2512], ["Pd", "8g", 0, 0.5, 0.1237]], "relaxed_in": "r²SCAN", "starting_structure": "a calculated one from the Alexandria database"}, "values": {"unscreened_plasma_energy_of_free_electrons_eV": 4.44, "least_unscreened_plasma_energy_over_polarisations_eV": 3.63, "polarisation_of_plasmon_and_onset": "across c", "lowest_plasmon_eV": 8.59, "interband_onset_eV": null, "reflectance_percent": {"450 nm": 58, "550 nm": 63, "633 nm": 61, "650 nm": 61}, "permittivity_at_633_nm": {"ε1": -2.8, "ε2": 28}, "interband_ε2": {"0.5 eV": 51, "0.75 eV": 31, "1 eV": 40, "1.25 eV": 34, "1.5 eV": 32, "2 eV": 28, "3 eV": 13, "5 eV": 7.8}, "plasmonic_quality_−ε1/ε2_at_633_nm": 0.1, "colour_CIELAB": {"L*": 83, "a*": -4, "b*": 3, "C*": 5}, "sunlight_absorbed_by_an_opaque_piece_percent": 38, "daylight_through_a_10_nm_film_percent": 16, "width_of_hyperbolic_range_eV": 0.0, "absorption_of_a_small_sphere_in_water_um2_per_um3": {"400 to 700 nm": 14, "700 to 1350 nm": 4.0}, "mean_interband_ε2_from_800_to_2500_nm": 36}, "ground_state": {"method": "r²SCAN", "program": "dft", "energy_above_hull_meV_per_atom": 9, "magnetic_order": "none"}, "notes_on_the_results": {"notes": ["The free electrons' plasma energy is 4.44 eV (4.8 across c and 3.6 along c). The plasmon is given for light polarised across c, where the crystal conducts best. With the transitions between bands, the lowest plasmon lies at 8.59 eV, where that polarisation's ε₁ rises through zero and ε₂, with the free electrons' part, is 1.8.", "For light polarised across c, the ε₂ of the transitions between bands is already over 1 at 0.3 eV, the lowest energy that is looked at, so no onset is given. A clear window, in which it stays under 1 just above the plasmon, is looked for only where the plasmon lies under 5 eV.", "At 633 nm, depending on the polarisation, it reflects 60% across c and 63% along c, a contrast of 3 points.", "The absorption of a small sphere of it in water has no strong, clear peak between 0.5 and 5 eV, but rises to 69 μm² per μm³ by 5 eV. The sphere's plasmon needs ε₁ near −3.5 and a small ε₂.", "From 0.77 eV to 1.83 eV, ε₁ is negative for one polarisation and positive for another. But to count as hyperbolic it has to be larger in size than ε₂ in both, and no such range is 0.05 eV wide. Within that stretch it comes nearest at 1.24 eV, where ε is −9.0 + 36i across c and 18 + 34i along c."]}, "run_times": {"this_property": ["r²SCAN single point with independent-particle optics (8 atoms, 512 k-points, 155 bands, k·p interpolation between the k-points): 1.8 min on 4 vCPUs (AMD EPYC)."]}}